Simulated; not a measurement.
{"formula": "BaLa2MnN4", "space_group": "Cmcm", "property": "magnetocrystalline anisotropy and orbital moments", "method": {"name": "r²SCAN with spin–orbit coupling, in the projected form, by second variation, summed by tetrahedra", "program": "dft", "known_error": "On 20 ferromagnetic metals in our tests, given their measured structures and orders, it had the measured easy direction for 16 and the anisotropy constant within a factor of two for 10, but another order can reverse its sign. r²SCAN has no unique form for spins that can tilt. On 60 random magnets with small cells, in the DFT code but with smearing, older PAW data and coarser k-meshes, the spin–orbit part in its multicollinear form, which we trust less, differed from the projected form's by a median of 21%, and had the other sign for 6. In the projected form, second variation came within 10% of self-consistent runs for 56 of the 58 of those that had both."}, "notes": ["The anisotropy is for 0 K, and includes the dipolar energy. We haven't tested the orbital moments against measurements.", "An element's sites are numbered as they come in the structure.", "The remaining notes are on the crystal's structure and ground state.", "r²SCAN can give a metal moments that are too large, or that the real one lacks, and can choose the wrong order."], "caution": "The crystal's structure or ground state is in some doubt; see the notes after the results.", "structure": {"cell": {"a": 3.649, "b": 12.62, "c": 12.32}, "sites": [["Ba", "4c", 0, 0.1001, 0.25], ["La", "8f", 0, 0.3693, 0.0422], ["Mn", "4c", 0, 0.819, 0.25], ["N", "4a", 0, 0, 0], ["N", "4c", 0, 0.3815, 0.25], ["N", "8f", 0, 0.2601, 0.6291]], "relaxed_in": "r²SCAN", "starting_structure": "a calculated one from the Alexandria database"}, "values": {"anisotropy_constant_MJ_per_m3": 0.024, "anisotropy_energy_meV_per_magnetic_atom": 0.021, "easy_axis": "b", "hard_axis": "c", "direction_is_clear_of_the_k_point_error": false, "orbital_moments_μB": {"spins along b": {"Mn": -0.018, "N2": -0.002, "N3": -0.002}, "spins along a": {"Mn": -0.014, "N2": 0.003, "N3": -0.004}}}, "ground_state": {"method": "r²SCAN", "program": "dft", "energy_above_hull_meV_per_atom": 52, "magnetic_order": "antiferromagnetic"}, "notes_on_the_results": {"notes": ["In the calculated order, spins are parallel out to 6.57 Å, and opposed in all of the Mn–Mn pairs at 6.66 Å and in none at 7.30 Å. The real crystal's pattern can be another.", "Spin–orbit coupling is added to the collinear state by second variation. In r²SCAN the spin moments within atomic spheres are Mn ±2.21, N2 ±0.08 μB.", "The easiest direction comes out as b. Spins along a cost 0.021 meV per magnetic atom more, and along c, the hardest, 0.111. The barrier between the first two is K = 0.024 MJ/m³, to within about 0.123 from the k-points and how they are summed. K is too near its error, so which direction is easier isn't settled.", "In meV per magnetic atom, the energy along a less that along b is made of +0.039 from spin–orbit coupling in second variation with smearing, −0.002 from removing the smearing and −0.015 from the dipolar fields between the atoms (without a sample's shape). Half the change in each element's spin–orbit energy is Ba −0.009, La −0.039, Mn +0.093, N −0.003. That splits what two elements cause together equally between them, and would add up to the first part if second order were exact.", "Orbital moments are means over a site's atoms, projected on orthogonalised (Löwdin) atomic orbitals, in second variation, and positive where parallel to the atom's spin.", "The dipolar part is summed over the spin density of the run without spin–orbit coupling. It leaves out each atom's field on itself, taking an atom to be all the points that lie nearest to it. With touching spheres as the atoms, it would be −0.006 meV per magnetic atom, in place of −0.015.", "In its projected form, r²SCAN sees the spin density only along the direction that is being tested, so a tilt of the spins away from that direction has no exchange field.", "The finest k-mesh has 4,860 points. The directions' energies are summed on it by tetrahedra, which have no smearing but converge more slowly with the k-mesh. The density, the spin and orbital moments and the elements' shares have a Gaussian smearing of 0.1 eV. The PAW data and the cutoff, of 561 eV, are the defaults of the DFT code.", "The remaining notes are on the crystal's structure and ground state.", "Without a U, r²SCAN may turn an insulating nitride with moments into a metal: in our tests HSE06 opened a gap of over 0.3 eV in 12 of 40 such metals."]}, "run_times": {"this_property": ["r²SCAN single point (16 atoms, 180 k-points, spin-polarised): 2.8 min on 8 vCPUs (Intel Xeon).", "NumPy and SciPy, dipolar sum over the spin density: 11 s on 8 vCPUs (Intel Xeon).", "r²SCAN single point with force-theorem magnetic anisotropy, continued from the converged state, 2 runs (16 atoms, 180 k-points, spin-polarised): 11 min (1,440-point k-mesh for the non-self-consistent bands) and 23 min (4,860-point k-mesh for the non-self-consistent bands) on 8 vCPUs (Intel Xeon).", "Together these used 5.0 vCPU-hours."]}}